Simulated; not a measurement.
{"formula": "Ca2MgSbN", "space_group": "P4/mmm", "property": "lattice thermal conductivity", "of": {"temperature_K": 300}, "method": {"name": "harmonic phonons by finite displacements in r²SCAN", "program": "Our DFT code for the forces and phonopy 4.13 for the interpolation, with our own scripts for the force constants and sums", "known_error": "In our tests of r²SCAN, 11 of 136 crystals with a measured structure had an imaginary mode, and in 7 crystals whose lowest mode was at 20i to 73i cm⁻¹, VASP's lay within 9 cm⁻¹ of it."}, "notes": ["The electrons are smeared by 0.15 eV, which weakens any anomaly that comes from the Fermi surface.", "In a metal an imaginary mode can depend on the functional: in our test on a compound without moments, one of about 70i cm⁻¹ in r²SCAN was a real 75 in PBEsol.", "The k-points can move a metal's low modes far: in our tests a denser mesh raised one by half in one metal, and made a large imaginary one real in another.", "The values leave out spin–orbit coupling."], "caution": "The crystal's structure or ground state is in some doubt; see the notes after the results.", "structure": {"cell": {"a": 4.897, "c": 4.31}, "sites": [["Ca", "2e", 0, 0.5, 0.5], ["Mg", "1a", 0, 0, 0], ["Sb", "1c", 0.5, 0.5, 0], ["N", "1b", 0, 0, 0.5]], "relaxed_in": "r²SCAN", "starting_structure": "a calculated one from the Alexandria database"}, "values": {"conductivity_W_per_m_K": null}, "ground_state": {"method": "r²SCAN", "program": "our DFT code", "energy_above_hull_meV_per_atom": 34, "magnetic_order": "none"}, "notes_on_the_results": {"notes": ["No conductivity was calculated, since the Boltzmann equation needs every phonon to be real.", "There are imaginary modes at 1 of the 10 wavevectors that were calculated. The lowest calculated mode is 37i cm⁻¹ at A. It has 41% of its kinetic energy on Sb, 36% on Mg and 23% on Ca. Mg moves furthest. So the crystal, as calculated, would distort at 0 K, unless zero-point motion prevents it. Heat can make such a structure stable, which harmonic phonons can't show.", "The remaining notes are on the crystal's structure and ground state.", "The ground state's bands, in r²SCAN, touch or overlap only slightly, and that functional can close a real gap."]}, "run_times": {"this_property": ["Our DFT code, r²SCAN single point, 2 runs (5 atoms): 23 s (864 k-points) and 30 s (2,048 k-points) on 4 vCPUs (Intel Xeon).", "Our DFT code, r²SCAN single point, 37 runs: from 20 s (5 atoms, 864 k-points) to 1.7 min (20 atoms, 216 k-points) on 16 vCPUs (Intel Xeon), summing to 32 min.", "phonopy, phonon spectrum and thermal properties from given force constants (5 atoms): 1 s on 4 vCPUs (AMD EPYC).", "phonopy, phonon density of states from given force constants (5 atoms): 2 s on 4 vCPUs (AMD EPYC).", "Together these used 8.5 vCPU-hours."]}}